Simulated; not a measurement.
{"material": "amorphous Ti₀.₇Ga₀.₃O₁.₃₅N₀.₃₄ on 4H-SiC", "family": "amorphous insulators on GaN and silicon carbide", "design": {"channel": "4H-SiC", "host": "Ti", "guest": "Ga", "share": 0.3, "nitrogen": 0.2}, "what": "one cell of amorphous Ti₀.₇Ga₀.₃O₁.₃₅N₀.₃₄", "formula": "Ga12Ti29N14O55", "method": "Quenched from the melt with the learned potential PET-MAD, which also gave the vibrations, and relaxed with its cell in r²SCAN (our DFT code). The gap with vibrations is from one snapshot, so its difference from the gap at rest is noisy. A gap is at Γ. It passes over one filled level for every 20 anions, and up to as many empty ones that are spread over fewer than ten atoms. The optical permittivity is from r²SCAN in VASP.", "check_against_measurements": {"summary": "Barriers for holes were compared with 18 photoemission values from three groups, mostly of simple oxides on GaN. A change of insulator within one group's values was 0.63 eV off, against 1.03 eV for predicting no change, but among the metal oxides alone it was hardly better than predicting no change. Barriers for electrons failed the same check (1.6 eV off, no better than no change), and oxynitrides, the interface's own dipole and the other properties are unchecked.", "properties": {"barrier for holes": {"bar": "missed, with an error in a change of 0.63 eV, where 0.5 was allowed and predicting no change gives 1.03", "least_change_taken_as_resolved": "0.65 eV"}}, "failed": {"barrier for electrons": "an error in a change of 1.63 eV, against a bar of 0.50 and 1.60 for predicting no change"}}, "known_limit": "Against 12 measured cases on GaN and SiC, ten of this method's conduction edges were within about 0.8 eV, as often high as low. MgO's was about 3 eV too low, and that of an oxide of Al and Ti 1.5 eV too high. So a change in the barrier for electrons between insulators was no better than predicting none.", "caveats": ["By our own rule, a cell is partly crystallised if its cations' strongest Bragg peak is over half a perfect crystal's. Glassy ones have 0.15 to 0.4 of it, and some lie between.", "The hybrid's gaps of these glasses can miss those of real films by about 2 eV either way. Silica's is 9.9 eV against a measured 8.9 (Afanas'ev and Stesmans, 2000), and MgO's barriers on GaN are 2.3 eV for holes and 0.1 for electrons, against a measured 1.2 and 2.8 (Supardan and colleagues, 2019)."], "quench_ps": 14.4, "partly_crystallised": false, "gap_ev": {"r2scan": 2.695, "hse06": 3.72, "dielectric_dependent_pbe0": 4.1, "dielectric_dependent_pbe0_with_vibrations": 3.779}, "cations": {"Ga": {"anions_around": 4.167, "median_bond_angstrom": 1.891}, "Ti": {"anions_around": 5.241, "median_bond_angstrom": 1.935}}, "largest_force_left_ev_angstrom": 0.036, "structure_from_learned_potential": {"lattice_angstrom": [[11.34, 0.0, 0.0], [0.0, 11.34, 0.0], [0.0, 0.0, 11.34]], "sites_fractional": [["Ga", 0.6523, 0.2891, 0.2369], ["O", 0.5417, 0.8434, 0.2135], ["O", 0.6409, 0.264, 0.9468], ["Ti", 0.6809, 0.798, 0.0095], ["O", 0.1412, 0.1868, 0.471], ["Ti", 0.8879, 0.2904, 0.6665], ["O", 0.9242, 0.4634, 0.3047], ["O", 0.6092, 0.7064, 0.8824], ["Ti", 0.7766, 0.8001, 0.7524], ["O", 0.9126, 0.2539, 0.9804], ["O", 0.371, 0.2205, 0.9326], ["O", 0.3277, 0.372, 0.5224], ["O", 0.7199, 0.7316, 0.6015], ["Ti", 0.1711, 0.3479, 0.5186], ["N", 0.6109, 0.1645, 0.3286], ["Ti", 0.9344, 0.483, 0.4644], ["O", 0.5669, 0.5325, 0.5186], ["Ti", 0.5273, 0.5511, 0.8377], ["O", 0.9005, 0.6904, 0.7744], ["O", 0.2019, 0.3464, 0.3413], ["Ti", 0.0711, 0.609, 0.0683], ["O", 0.7113, 0.9763, 0.4899], ["O", 0.299, 0.8558, 0.2283], ["Ti", 0.4338, 0.8811, 0.1108], ["O", 0.9514, 0.1721, 0.7428], ["Ti", 0.2885, 0.6916, 0.1984], ["N", 0.3997, 0.6767, 0.8184], ["Ga", 0.4723, 0.1429, 0.2351], ["O", 0.0483, 0.7961, 0.3037], ["Ti", 0.4619, 0.6291, 0.4343], ["N", 0.7502, 0.3816, 0.1587], ["N", 0.502, 0.4823, 0.9883], ["Ti", 0.0473, 0.0533, 0.8043], ["Ti", 0.4951, 0.8278, 0.8326], ["Ti", 0.1429, 0.9316, 0.1999], ["O", 0.7958, 0.1704, 0.5564], ["Ga", 0.8413, 0.5436, 0.8175], ["Ga", 0.1177, 0.4755, 0.7906], ["O", 0.6545, 0.6578, 0.1223], ["O", 0.5062, 0.2852, 0.1502], ["O", 0.3527, 0.1713, 0.6917], ["O", 0.7756, 0.464, 0.5394], ["Ga", 0.2488, 0.251, 0.8127], ["N", 0.1016, 0.5019, 0.4496], ["O", 0.1605, 0.7659, 0.0778], ["Ti", 0.8273, 0.5214, 0.1616], ["Ga", 0.174, 0.6245, 0.5247], ["O", 0.2022, 0.0558, 0.1117], ["O", 0.3861, 0.8736, 0.6986], ["O", 0.079, 0.7606, 0.5595], ["Ga", 0.1188, 0.0256, 0.5063], ["Ga", 0.7757, 0.3388, 0.9921], ["O", 0.7296, 0.6008, 0.3161], ["Ti", 0.1865, 0.1851, 0.3009], ["O", 0.1979, 0.5763, 0.6843], ["N", 0.1001, 0.9832, 0.6712], ["Ti", 0.3031, 0.0644, 0.9885], ["O", 0.9554, 0.4418, 0.7589], ["N", 0.175, 0.5666, 0.1973], ["N", 0.4913, 0.418, 0.7427], ["N", 0.333, 0.9073, 0.9429], ["Ti", 0.2576, 0.7555, 0.9407], ["Ti", 0.306, 0.7139, 0.691], ["O", 0.7536, 0.8564, 0.1496], ["O", 0.1265, 0.0259, 0.3245], ["O", 0.824, 0.8101, 0.343], ["Ti", 0.7165, 0.6168, 0.4881], ["O", 0.5121, 0.0272, 0.5442], ["Ti", 0.9662, 0.7952, 0.44], ["Ga", 0.8491, 0.0155, 0.5682], ["N", 0.9923, 0.4615, 0.0982], ["O", 0.9936, 0.9398, 0.1332], ["O", 0.336, 0.1565, 0.3101], ["O", 0.1001, 0.27, 0.1757], ["O", 0.2765, 0.9815, 0.5045], ["Ti", 0.0329, 0.8334, 0.7263], ["O", 0.7879, 0.8482, 0.9137], ["Ga", 0.4243, 0.3106, 0.6319], ["Ga", 0.6111, 0.8637, 0.5513], ["O", 0.157, 0.3583, 0.9133], ["Ti", 0.0453, 0.3207, 0.0302], ["N", 0.3828, 0.708, 0.0642], ["Ti", 0.9082, 0.8245, 0.1921], ["O", 0.8013, 0.5014, 0.9697], ["O", 0.189, 0.778, 0.787], ["N", 0.581, 0.7496, 0.4265], ["O", 0.023, 0.9109, 0.8695], ["Ti", 0.0924, 0.4402, 0.2627], ["O", 0.1337, 0.5945, 0.9215], ["O", 0.685, 0.5399, 0.7562], ["Ti", 0.4998, 0.3154, 0.9859], ["O", 0.9673, 0.9622, 0.4672], ["O", 0.5543, 0.8954, 0.9783], ["O", 0.9775, 0.3384, 0.5382], ["N", 0.8741, 0.9056, 0.6866], ["Ti", 0.6419, 0.4151, 0.6523], ["O", 0.1805, 0.1165, 0.8784], ["N", 0.3325, 0.6798, 0.5181], ["Ga", 0.502, 0.5946, 0.1089], ["O", 0.4284, 0.6037, 0.2673], ["O", 0.5728, 0.2695, 0.5663], ["Ti", 0.6739, 0.7556, 0.2765], ["O", 0.1742, 0.3383, 0.6932], ["O", 0.6084, 0.8763, 0.7221], ["O", 0.9199, 0.6789, 0.1191], ["Ti", 0.6366, 0.1343, 0.4921], ["O", 0.433, 0.0492, 0.1083], ["O", 0.7457, 0.3228, 0.7325], ["Ti", 0.3691, 0.0171, 0.6184], ["O", 0.8959, 0.6432, 0.4809]]}, "structure_after_r2scan": {"lattice_angstrom": [[11.567, -0.127, -0.03], [-0.127, 11.382, 0.027], [-0.03, 0.027, 11.138]], "sites_fractional": [["Ga", 0.6523, 0.2869, 0.2423], ["O", 0.5448, 0.8525, 0.1964], ["O", 0.6336, 0.2667, 0.9511], ["Ti", 0.6698, 0.8145, 0.0028], ["O", 0.1396, 0.186, 0.4718], ["Ti", 0.8887, 0.2766, 0.6715], ["O", 0.9275, 0.4553, 0.3085], ["O", 0.6256, 0.7078, 0.8742], ["Ti", 0.7824, 0.7898, 0.7526], ["O", 0.9085, 0.2564, 0.978], ["O", 0.3662, 0.2334, 0.9388], ["O", 0.331, 0.3687, 0.5248], ["O", 0.7262, 0.7183, 0.5925], ["Ti", 0.1773, 0.3451, 0.5189], ["N", 0.6088, 0.1607, 0.332], ["Ti", 0.9371, 0.4763, 0.4699], ["O", 0.5688, 0.5289, 0.505], ["Ti", 0.5409, 0.546, 0.8289], ["O", 0.8975, 0.6874, 0.7903], ["O", 0.2041, 0.3455, 0.3404], ["Ti", 0.0671, 0.6114, 0.0737], ["O", 0.7113, 0.9752, 0.4863], ["O", 0.3003, 0.8576, 0.2312], ["Ti", 0.426, 0.8888, 0.1057], ["O", 0.9481, 0.1569, 0.7508], ["Ti", 0.2851, 0.6943, 0.2025], ["N", 0.4282, 0.6664, 0.7822], ["Ga", 0.4681, 0.1478, 0.2454], ["O", 0.0443, 0.7978, 0.308], ["Ti", 0.4626, 0.6252, 0.4287], ["N", 0.7558, 0.372, 0.1632], ["N", 0.4996, 0.486, 0.9845], ["Ti", 0.0502, 0.0503, 0.8149], ["Ti", 0.5117, 0.8157, 0.8064], ["Ti", 0.1455, 0.9338, 0.1989], ["O", 0.7957, 0.1638, 0.5653], ["Ga", 0.845, 0.5363, 0.8223], ["Ga", 0.1173, 0.4786, 0.793], ["O", 0.6356, 0.6724, 0.1113], ["O", 0.5056, 0.2921, 0.1604], ["O", 0.3513, 0.1736, 0.6973], ["O", 0.7717, 0.4578, 0.5275], ["Ga", 0.2476, 0.2591, 0.8178], ["N", 0.1026, 0.4951, 0.4559], ["O", 0.148, 0.7701, 0.0915], ["Ti", 0.8344, 0.5117, 0.1636], ["Ga", 0.1735, 0.6241, 0.5232], ["O", 0.1985, 0.0818, 0.1366], ["O", 0.389, 0.8777, 0.7084], ["O", 0.081, 0.7574, 0.5588], ["Ga", 0.1209, 0.0251, 0.5088], ["Ga", 0.7722, 0.3325, 0.9933], ["O", 0.7353, 0.599, 0.298], ["Ti", 0.1877, 0.1828, 0.2984], ["O", 0.2009, 0.5784, 0.6867], ["N", 0.1028, 0.984, 0.6771], ["Ti", 0.2938, 0.0818, 0.0073], ["O", 0.9586, 0.4423, 0.7612], ["N", 0.1706, 0.5715, 0.2057], ["N", 0.5028, 0.4141, 0.7381], ["N", 0.2945, 0.926, 0.9722], ["Ti", 0.2362, 0.7722, 0.9504], ["Ti", 0.3116, 0.7131, 0.6858], ["O", 0.759, 0.8559, 0.1429], ["O", 0.1336, 0.0187, 0.3323], ["O", 0.8233, 0.8069, 0.3425], ["Ti", 0.7211, 0.6081, 0.4727], ["O", 0.5092, 0.0406, 0.546], ["Ti", 0.9615, 0.7955, 0.4443], ["Ga", 0.8501, 0.011, 0.5672], ["N", 0.9937, 0.4618, 0.0992], ["O", 0.9982, 0.9419, 0.1342], ["O", 0.3351, 0.1611, 0.3214], ["O", 0.0922, 0.2735, 0.1796], ["O", 0.2765, 0.9824, 0.5146], ["Ti", 0.0406, 0.8341, 0.7234], ["O", 0.7727, 0.8716, 0.9018], ["Ga", 0.4305, 0.3064, 0.6311], ["Ga", 0.6314, 0.8449, 0.5355], ["O", 0.1556, 0.3666, 0.9186], ["Ti", 0.0409, 0.3213, 0.0306], ["N", 0.3668, 0.7146, 0.0545], ["Ti", 0.9109, 0.8234, 0.1917], ["O", 0.8005, 0.4961, 0.9763], ["O", 0.1961, 0.7784, 0.7873], ["N", 0.5837, 0.7436, 0.4105], ["O", 0.0266, 0.9042, 0.8736], ["Ti", 0.0924, 0.4373, 0.2659], ["O", 0.1283, 0.603, 0.9258], ["O", 0.6937, 0.5344, 0.7539], ["Ti", 0.4977, 0.321, 0.9936], ["O", 0.9686, 0.9637, 0.4667], ["O", 0.5316, 0.8902, 0.9582], ["O", 0.9732, 0.3316, 0.5435], ["N", 0.8822, 0.8874, 0.6727], ["Ti", 0.6511, 0.4075, 0.6479], ["O", 0.1727, 0.1295, 0.891], ["N", 0.3331, 0.6777, 0.511], ["Ga", 0.4879, 0.6048, 0.0964], ["O", 0.4222, 0.6075, 0.2609], ["O", 0.5778, 0.2687, 0.568], ["Ti", 0.6734, 0.7556, 0.2607], ["O", 0.1736, 0.3399, 0.6956], ["O", 0.6184, 0.8711, 0.7004], ["O", 0.919, 0.6768, 0.1214], ["Ti", 0.6359, 0.1297, 0.4961], ["O", 0.4296, 0.0574, 0.112], ["O", 0.7528, 0.3218, 0.7364], ["Ti", 0.3732, 0.0217, 0.6244], ["O", 0.8992, 0.6354, 0.4776]]}, "run_times": ["r²SCAN and HSE06 on the channel's crystal in our DFT code (8 atoms): 8 s on 16 vCPUs (Intel Xeon).", "melt, quench and vibrations of the glass with PET-MAD, 6 runs (110 atoms): 1,100 to 2,588 s each on 4 vCPUs (AMD EPYC, Intel Xeon).", "r²SCAN relaxation of the glass in our DFT code, 6 runs (110 atoms): 147 to 599 s each on 16 vCPUs (Intel Xeon).", "levels of the glass in our DFT code, once with HSE06 and twice with dielectric-dependent PBE0, 6 runs (110 atoms): 507 to 855 s each on 16 vCPUs (Intel Xeon).", "melt and quench of the insulator on the channel with PET-MAD, 10 runs (286 atoms): 1,445 to 2,382 s each on 16 vCPUs (AMD EPYC).", "r²SCAN relaxation of the stack in our DFT code, 10 runs (382 atoms): 236 to 511 s each on 16 vCPUs (Intel Xeon)."]}